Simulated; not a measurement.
{"step": "CH2C(O)CHC(CH2)O* → CH2C(O)CHC(CH)O* + H*", "face": "Ir(100)", "about": "Part of a network of reactions for the thermal atomic layer deposition of Ir on itself. The slab was cut from the crystal at rev-vdW-DF2's lattice (a = 3.859 Å), and is 7.7 Å thick, with its lowest 60% of atoms held. In rev-vdW-DF2 its surface energy is 22% above that of the lowest face that was tried, (111). In rev-vdW-DF2's tests of this slab with Cl, CO and an adatom, a finer k-mesh than the energies' moved an energy of adsorption by up to 0.009 eV (0.5%), a wider cell (where the site was the same) by 0.02 eV (0.9%), and more held layers by 0.06 eV (3.3%), where the percentages are of those energies' mean size. This face is as it was cut. A real clean Ir(100) takes on a denser, nearly hexagonal top layer, which many adsorbates undo, and which wasn't calculated.", "method": "Plane-wave PAW DFT in our DFT code. rev-vdW-DF2 made the structures and vibrations, from starts that learned potentials proposed, and r²SCAN+rVV10, optB88-vdW and RPBE are single points on those structures. optB88-vdW is close kin to rev-vdW-DF2, so their agreement shows little, and RPBE has no dispersion, so it binds large fragments too weakly. A star marks what is adsorbed. Each fragment is alone in its cell on a clean face, where a film that grows is crowded and rough. Energies are electronic, with no zero-point energy unless they say so. The slab is Ir80, with its lowest 48 atoms held, in a cell of 1.19 nm² by 25 Å, with a dipole correction. Its k-mesh is 2×2 shifted for structures and 3×3 shifted for energies, which are extrapolated from a Gaussian smearing of 0.2 eV. Each energy had a search for lower electronic states. rev-vdW-DF2's also tested for a magnet, and the other methods have spin only where it found one. Wavenumbers are with the slab held still, so by the reduced mass the stretch of a bond to one of its atoms is too low, by up to about half where that atom is much the lighter. Reactants and products are each at their lowest found, and apart, from runs that aren't among those timed here. Atoms count as bonded within 1.22 times the sum of their covalent radii plus 0.1 Å, and hollows of different stacking aren't told apart.", "search": "The learned potential PET-MAD began 18 scans and 40 guesses with the bonds half made, and refined the lowest, which it also tried at 24 other places. Another learned potential climbed from 32 copies of the lowest tops. DFT tried 2 of the lowest paths, and a lower one may exist. Moves between sites and conformers are taken to be faster than the step. One calculator jumped between all these structures, which is the likely cause of any warning on its trajectory's energy.", "known_errors": ["Against 15 barriers of small molecules on Ru, Rh, Ir and NiAl, derived from measurements (three are those of functionals that match molecular beams, one of them RPBE), the mean absolute error was 0.41 eV (46% of the mean size) in rev-vdW-DF2, 0.50 (55%) in r²SCAN+rVV10, 0.35 (39%) in optB88-vdW and 0.16 (18%) in RPBE. On average rev-vdW-DF2 put the 7 from the gas 0.56 eV (77%) too low, the 5 splittings on the surface 0.29 eV (31%) too low and the 3 recombinations 0.28 eV (22%) too high. In rev-vdW-DF2, 29 differences between them of over 0.2 eV (0.87 on average) were 58% off, and 86% had the right sign. So rev-vdW-DF2 missed our pass mark (0.2 eV and 25%, with differences under 50% off and 85% right in sign). RPBE met it. Trends between faces are barely tested. No measured case had a halogen, a precursor or a large ligand, or was on Mo or a silicide.", "A random 162 steps were searched again on PET-MAD alone, about three times as hard and from another seed. In rev-vdW-DF2 its top was over 0.1 eV lower (about 14% of a typical barrier) in 24, and that much higher in 11. Only 10 of the lower ones were converged saddles that lead to the products, and those were at most 0.5 eV lower.", "As a test of the program alone, VASP made r²SCAN+rVV10 single points on the same structures for 1099 steps of smaller fragments without spin. Its barriers differed from our DFT code's by a mean 0.004 eV (0.6% of their mean size), and by at most 0.03."], "outcome": "The top is a saddle that was converged on DFT's forces, with a negative curvature along its mode. DFT relaxations from its two sides gave the structures before and after it. Those could stop at 0.05 eV/Å, so either may be a shelf and no true minimum.", "top_above_the_reactants_eV": {"rev-vdW-DF2": 0.61, "r²SCAN+rVV10": 0.63, "optB88-vdW": 0.7, "RPBE": 0.6, "range": "0.10 eV, 16% of their mean size (0.09 eV without RPBE)"}, "reaction_energy_eV": {"rev-vdW-DF2": -0.07, "r²SCAN+rVV10": -0.11, "optB88-vdW": 0.02, "RPBE": -0.08, "range": "0.13 eV, of values near zero (0.13 eV without RPBE)", "signs": "too near zero to tell"}, "rates": {"about": "By transition-state theory, at kT/h over the highest in free energy of the top and the two sides, with no tunnelling, diffusion or count of equivalent paths. Where two fragments meet, a constant is per site, and is to be multiplied by both coverages. The adsorbate's atoms vibrate harmonically on a rigid slab, with imaginary modes and those under 50 cm⁻¹ raised to that, which understates the entropy of what is loosely bound.", "°C": [200, 300, 400], "forward": {"rev-vdW-DF2_zero_point_change_to_the_top_eV": -0.15, "rev-vdW-DF2_prefactor_over_the_top_at_300_°C_per_s": "7.7e+12", "log10_rate_constant_per_s": {"rev-vdW-DF2": [7.9, 8.8, 9.5], "r²SCAN+rVV10": [7.7, 8.7, 9.4], "optB88-vdW": [6.9, 8.0, 8.8], "RPBE": [8.0, 8.9, 9.5], "range": [1.1, 0.9, 0.7], "range_without_RPBE": [1.0, 0.8, 0.7]}}, "backward": {"rev-vdW-DF2_zero_point_change_to_the_top_eV": 0.01, "rev-vdW-DF2_prefactor_over_the_top_at_300_°C_per_s": "9.1e+12", "log10_rate_constant_per_s": {"rev-vdW-DF2": [5.6, 6.9, 7.8], "r²SCAN+rVV10": [5.0, 6.4, 7.4], "optB88-vdW": [5.6, 6.9, 7.8], "RPBE": [5.6, 6.9, 7.8], "range": [0.6, 0.5, 0.4], "range_without_RPBE": [0.6, 0.5, 0.4]}}}, "in_rev-vdW-DF2": {"apart": {"CH2C(O)CHC(CH2)O*": "C to 1 Ir (×3); O to 2 Ir (×2)", "CH2C(O)CHC(CH)O*": "C to 2 Ir; C to 1 Ir (×3); O to 1 Ir; O to 2 Ir", "H*": "H to 2 Ir"}, "along_the_path": {"before": {"eV_against_the_top_on_the_structures_mesh": -0.13, "parting_C1–H2_Å": 1.17, "bonded": "C to 2 Ir; H to 1 Ir; C to 1 Ir (×3); O to 1 Ir; O to 2 Ir"}, "top": {"eV_against_the_top_on_the_structures_mesh": 0.0, "parting_C1–H2_Å": 1.48, "bonded": "C to 2 Ir; H to 1 Ir; C to 1 Ir (×3); O to 1 Ir; O to 2 Ir"}, "after": {"eV_against_the_top_on_the_structures_mesh": -0.69, "parting_C1–H2_Å": 2.77, "bonded": "C to 2 Ir; H to 2 Ir; C to 1 Ir (×3); O to 1 Ir; O to 2 Ir"}}, "at_the_top": {"bonds_to_the_slab_Å": {"C1–Ir(s)": [2.09, 2.13], "H2–Ir(s)": [1.66], "C4–Ir(s)": [2.48], "O5–Ir(s)": [2.1], "C6–Ir(s)": [2.14], "C9–Ir(s)": [2.15], "O12–Ir(s)": [2.21, 2.21]}, "own_bonds_Å": {"C1–C4": 1.5, "C4–O5": 1.31, "C4–C6": 1.46, "C6–C8": 1.46, "C8–C9": 1.45, "C8–O12": 1.35}, "bader_charge_e": -0.89, "bader_charges_e": {"C1": -0.23, "C4": 0.67, "O5": -1.02, "C6": -0.11, "C8": 0.56, "C9": -0.1, "O12": -1.01}, "work_function_eV": {"clean": 5.81, "with_it": 5.04}, "d_band_centre_of_the_bonded_atoms_when_clean_eV": -2.02, "largest_move_of_a_slab_atom_Å": 0.19, "wavenumbers_cm-1": "770i 146 172 207 264 314 319 392 411 434 453 480 524 567 601 637 689 747 813 851 876 958 962 985 1115 1150 1217 1247 1261 1356 1412 1935 2964 3007 3065 3086", "structure_Å": "C1 0.00 0.00 1.65; H2 0.26 1.45 1.79; H3 0.65 -0.24 2.51; C4 -1.46 -0.14 1.95; O5 -2.18 0.94 2.14; C6 -2.07 -1.45 2.16; H7 -3.01 -1.46 2.71; C8 -1.39 -2.73 1.99; C9 -2.08 -3.98 2.19; H10 -1.45 -4.81 2.53; H11 -3.04 -3.91 2.71; O12 -0.07 -2.79 1.69; Ir(s) 0.44 1.44 0.13; Ir(s) 0.42 -1.34 0.11; Ir(s) -2.42 -1.41 0.05; Ir(s) -2.44 1.37 0.10; Ir(s) -2.40 -4.18 0.07; Ir(s) 0.41 -4.19 0.05"}}, "run_times": ["a search for a fragment's poses with the learned potential PET-MAD (92 atoms): 756 s on 16 vCPUs (AMD EPYC).", "a search for a step's saddles with the learned potential PET-MAD (92 atoms): 888 s on 16 vCPUs (Intel Xeon).", "rev-vdW-DF2 search for a saddle and its ends in our DFT code, with the learned potential PET-MAD choosing the steps (92 atoms): 699 s on 16 vCPUs (AMD EPYC).", "rev-vdW-DF2 relaxation of a slab in our DFT code (80 atoms): 58 s on 16 vCPUs (Intel Xeon).", "rev-vdW-DF2 single point on a slab in our DFT code, with a search for lower electronic states, 3 runs (80 to 92 atoms): 29 to 641 s each on 16 vCPUs (AMD EPYC, Intel Xeon).", "r²SCAN+rVV10 single point on a slab in our DFT code, with a search for lower electronic states, 2 runs (80 to 92 atoms): 193 to 265 s each on 16 vCPUs (AMD EPYC).", "optB88-vdW single point on a slab in our DFT code, with a search for lower electronic states, 2 runs (80 to 92 atoms): 49 to 274 s each on 16 vCPUs (AMD EPYC, Intel Xeon).", "RPBE single point on a slab in our DFT code, with a search for lower electronic states, 2 runs (80 to 92 atoms): 56 to 76 s each on 16 vCPUs (AMD EPYC, Intel Xeon).", "searches for saddles and their ends with a learned potential, and not DFT (92 atoms): 17 s on one shared H100.", "rev-vdW-DF2 force constants of an adsorbate by finite differences in our DFT code, 2 runs (92 atoms): 712 to 2,884 s each on 16 vCPUs (AMD EPYC, Intel Xeon)."]}